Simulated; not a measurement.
{"formula": "Ce2PdGa10", "space_group": "I4/mmm", "property": "magnetic ground state among collinear orders", "method": {"name": "r²SCAN", "program": "dft", "known_error": "On compounds of Ce, Yb and the actinides in our tests, it told rightly whether a magnet has a net moment or is an antiferromagnet in 29 of 41, and gave moments to 30 of 43 that have no magnetic order."}, "notes": ["The moments are spins alone, and a site's is that within a sphere whose radius is about 0.4 of its atom's shortest bond.", "r²SCAN leaves the 4f electron of trivalent Ce at the Fermi level, which can make an insulator a metal. A partly filled 4f shell has several states in r²SCAN, and a calculation can end in one that is up to 0.1 eV per atom above the lowest.", "r²SCAN can give a metal moments that are too large, or that the real one lacks, and can choose the wrong order.", "The moment on Ce is the spin alone, without the orbital moment, which opposes the spin and is usually larger."], "caution": "Some of these results are doubtful; see the notes after them.", "structure": {"cell": {"a": 4.388, "c": 26.006}, "sites": [["Ce", "4e", 0, 0, 0.1443], ["Pd", "2a", 0, 0, 0], ["Ga", "4d", 0, 0.5, 0.25], ["Ga", "4e", 0, 0, 0.3024], ["Ga", "4e", 0, 0, 0.3953], ["Ga", "8g", 0, 0.5, 0.0513]], "relaxed_in": "r²SCAN", "starting_structure": "a calculated one from the Materials Project"}, "values": {"magnetic_order": "antiferromagnetic", "kind_of_order_is_decided_in_this_method": false, "net_moment_μB_per_formula_unit": 0.0, "site_moments_μB": {"Ce": [1.03, -1.03]}, "list_of_orders_from_another_structure_or_filling": [{"order": "spins opposed in half of the Ce–Ce pairs at 4.38 Å, half at 6.30 Å and all at 7.52 Å", "energy_meV_per_magnetic_atom": -128}, {"order": "spins opposed in half of the Ce–Ce pairs at 4.38 Å, half at 6.30 Å and none at 7.52 Å", "energy_meV_per_magnetic_atom": -128}, {"order": "spins opposed in all of the Ce–Ce pairs at 4.38 Å, half at 6.30 Å and all at 7.52 Å", "energy_meV_per_magnetic_atom": -48}, {"order": "spins opposed in all of the Ce–Ce pairs at 4.38 Å, half at 6.30 Å and none at 7.52 Å", "energy_meV_per_magnetic_atom": -48}, {"order": "parallel spins", "energy_meV_per_magnetic_atom": 0}, {"order": "the ground state's order (spins opposed in none of the Ce–Ce pairs at 4.38 Å, all at 6.30 Å and all at 7.52 Å)", "energy_meV_per_magnetic_atom": 53}]}, "ground_state": {"method": "r²SCAN", "program": "dft", "energy_above_hull_meV_per_atom": 0}, "notes_on_the_results": {"notes": ["By their coarse meshes of k-points, the list's energies can be several meV off.", "The runs in the list of orders had another structure, spin state or filling of the orbitals than the ground state, so their energies don't measure the coupling of its spins.", "The magnetic order is undecided, since the lowest states are too close to rank with confidence. One of them has a net moment of 2.1 μB per formula unit, and the values are for another. Spins are parallel out to 6.21 Å, and opposed in all of the Ce–Ce pairs at 6.31 Å and in all at 7.51 Å. The spins form alternating (001) layers, 5.5 to 7.5 Å apart.", "This is the lowest state found from nine collinear starts. The list's distances and energies, per Ce, are from rougher runs with fewer k-points, on the structure to which parallel spins first relaxed. With the two compared states relaxed and with the full k-points, this state lies 0.9 meV per Ce below parallel spins. The order that is lowest in the list ends 2.6 meV per Ce above this one. The list leaves out further states, from −1.2 up.", "Parallel spins gain 48 meV per Ce by a distortion that changes the crystal's symmetry, to which an opposed order led, and the comparison allows for that. Much of that gain may come from another filling of the f orbitals, and not from the atoms' moves.", "A distortion to a lower symmetry strains the crystal by up to 0.7% and shifts atoms by up to 0.02 Å, which is averaged out in the structure that is given.", "The list's differences are far larger than the final runs', so its states probably have other fillings of the orbitals, and those differences aren't couplings of the spins."]}}